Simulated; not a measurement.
{"formula": "La4Ag3", "space_group": "I4/mmm", "property": "relaxed structure and formation energy", "method": {"name": "r²SCAN", "program": "dft", "known_error": "On alloys and other crystals with few anions or none in our tests, it missed measured formation enthalpies by 0.05 eV per atom and volumes by 1.5% on average. Its competing phases and elements may have used any of our builds. Put on one zero, their energies agreed within 0.13 meV per atom in nine of ten, but about one magnetic run in fifty ended in another state."}, "notes": ["A learned potential took the relaxation's first steps, and DFT finished it. No distortion of lower symmetry was looked for, except any that an order of spins or orbitals brings, so the crystal may be unstable against one.", "The hull is built from a list of measured and predicted phases of these elements, in the same method. Most of those were relaxed by a learned potential and then loosely by DFT, which in a few left the potential's cell as it was.", "In our tests the cohesive energies of 22 transition metals missed by 0.4 eV per atom on average, and a compound carries its elements' errors in proportion.", "The states at the Fermi level are averaged over about 0.1 eV.", "A label such as La1 counts that element's sites, in the structure's order.", "The formation energy is relative to double hcp La and fcc Ag.", "Our list of phases has no other structure of this formula, so none was compared.", "r²SCAN can give a metal moments that are too large, or that the real one lacks, and can choose the wrong order."], "structure": {"cell": {"a": 3.853, "c": 27.975}, "sites": [["La", "4e", 0, 0, 0.1624], ["La", "4e", 0, 0, 0.4333], ["Ag", "2a", 0, 0, 0], ["Ag", "4e", 0, 0, 0.2754]], "relaxed_in": "r²SCAN", "before_relaxation": {"source": "a calculated one from the Alexandria database", "space_group": "I4/mmm", "cell": {"a": 3.904, "c": 26.307}, "sites": [["La", "4e", 0, 0, 0.1578], ["La", "4e", 0, 0, 0.4309], ["Ag", "2a", 0, 0, 0], ["Ag", "4e", 0, 0, 0.2787]]}}, "values": {"formation_energy_eV_per_atom": -0.169, "energy_above_hull_meV_per_atom": 62, "cohesive_energy_eV_per_atom": 3.65, "band_gap_eV": 0.0, "states_at_fermi_level_per_eV_per_atom": 0.8, "unenhanced_sommerfeld_coefficient_mJ_per_K2_per_mol_of_atoms": 1.89, "density_g_per_cm3": 7.03, "volume_Å3_per_atom": 29.66, "magnetic_order": "ferromagnetic", "kind_of_order_is_decided_in_this_method": true, "net_moment_μB_per_formula_unit": 2.17, "dimensions_of_bonding": 3, "is_polar": false, "nearest_neighbours_Å": {"Ag–Ag": 3.07, "La–Ag": 3.16}, "neighbours": {"La1": "5 Ag (1 at 3.16 and 4 at 3.23 Å) and 8 La (4 at 3.82 and 4 at 3.85 Å)", "La2": "4 Ag at 3.30 Å and 9 La (1 at 3.73, 4 at 3.82 and 4 at 3.85 Å)", "Ag1": "8 La at 3.30 Å [cube]", "Ag2": "4 Ag at 3.07 Å and 5 La (1 at 3.16 and 4 at 3.23 Å)"}, "lowest_mixture_of_other_formulas": [{"formula": "LaAg", "space_group": "Pnma", "share_of_atoms": 0.571, "formation_energy_eV_per_atom": -0.268, "structure_is_by_analogy": true}, {"formula": "La2Ag", "space_group": "Pnma", "share_of_atoms": 0.429, "formation_energy_eV_per_atom": -0.181, "structure_is_by_analogy": true}], "energy_above_that_mixture_meV_per_atom": 62}, "run_times": {"relaxation_and_ground_state": ["The learned potential PET-MAD, first guess at the structure, which DFT may not use (7 atoms): 11 s on 4 vCPUs (AMD EPYC).", "r²SCAN single point, 12 runs: from 7 s (7 atoms, 243 k-points, light settings) to 62 s (14 atoms, 100 k-points, spin-polarised, light settings) on 4 vCPUs, summing to 5.8 min.", "r²SCAN single point, 5 runs (14 atoms, spin-polarised): from 19 s (242 k-points) to 47 s (100 k-points, light settings) on 16 vCPUs (AMD EPYC), summing to 2.6 min.", "r²SCAN relaxation, 2 runs (7 atoms, 200 k-points, spin-polarised): 8 s (2 steps) and 14 s (6 steps) on 16 vCPUs (AMD EPYC).", "r²SCAN single point with band energies (7 atoms, 484 k-points, bands at 119 k-points, spin-polarised): 19 s on 16 vCPUs (AMD EPYC).", "Together these used 77 vCPU-minutes."]}}